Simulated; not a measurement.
{"film": "amorphous In–Ge oxide (In:Ge = 5:1)", "defect": "one added H", "series": "Added H atoms in amorphous In–Ge oxide (In:Ge = 5:1), from site to site", "method": "Plane-wave PAW DFT in our DFT code, at the one k-point (¼, ¼, ¼) and at the film's own fixed lattice. r²SCAN found the structures, with the middle of a smooth cutoff at 330 eV in the searches and then at 540 eV. HSE06, DD-PBE0 and HISS are single points at those structures, at 510 eV. DD-PBE0 has 1/ε∞ = 0.26 of exact exchange, by the film's calculated ε∞, and HISS is a double range-separated hybrid. An even number of electrons was relaxed without spin, and then tested for a lower magnetic state in r²SCAN, but in the hybrids only at saddles with a narrow gap. \"HSE06, relaxed\" is no single point, but has each structure converged again in HSE06. At each charge DFT relaxed starting structures about the site, and for a full shell that stayed there a learned potential proposed more. The lowest form at the site was taken, which needn't be the lowest in the cell. Where hops were searched, it then settled, step by step, into any lower minimum that it reaches with its electrons kept, either over less than 0.2 eV or, if that minimum is no hop away, by a way no higher than its lowest hop. Values are for the settled form unless they say otherwise. H was searched throughout one sphere, of radius 3.5 Å about an O, so its forms lie at different places. At +1 it's a hydroxyl. At −1 it was searched as H⁻ on metal, and separately as a hydroxyl beside two electrons that metals trap within 4.2 Å of the H, and a level takes the lower of those in each method unless it says otherwise. That second search mostly began by drawing two metals together as the O between them made way, or by making room for a lone pair on any Sn, Sb or Ge. It had no learned potential, hops or settling, so how fast its form arises is unknown, and charge 0 wasn't started from it. A hop moves an O or H by over 1.5 Å to another site, or changes what an H is bonded to. It keeps any trapped electrons at every minimum and saddle on its way, and in r²SCAN has a barrier back of at least 0.15 eV. Its barrier is r²SCAN's highest saddle over the start, with no zero-point energy or correction for images. Where it has several, those within 0.1 eV of that one were tested too, and some lower ones, as where its prefactor is large. Its rate adds the waiting time over any of them that lengthens the wait by a quarter or more in some method. An untested one may still be the slowest. A rate is along that one way, and counts no time in any minimum but the start. A hop's end may fall further. A single hop may be undone, so these aren't the activation energies of diffusion. Climbing-image nudged elastic bands (NEBs) ran towards the likeliest neighbouring minima. A saddle was sought at each hump, and any that converged was relaxed down both sides, until saddles, or NEBs with no hump, joined the two ends, or a few rounds had run. The lowest hops found are given, with each sort of end in turn. Rates are from harmonic transition-state theory with quantum modes and no thermal expansion, times Skodje and Truhlar's tunnelling factor for a parabolic barrier. A prefactor is one saddle's rate divided by exp(−barrier/kT), so it includes the zero-point energy, which the barrier leaves out. Every method's rate has r²SCAN's prefactor, in which any other mode within 15 cm⁻¹ of zero counts as 15. The modes are the whole cell's, at the lower cutoff. Structures and charges are r²SCAN's. A metal counts as bonded to O and to H within 2.65 and 2.45 Å for In and 2.35 and 2.1 Å for Ge. A bond to O is broken or made if it passes that by 0.15 Å on both sides. Coordinates are in Å from the O, the vacant site, the H or the middle of two H.", "film's_making": "The film is modelled by 6 cubic and periodic cells of 155 atoms, with no surface and no hydrogen of their own. They're fully oxidised (In at +3, Ge at +4), so no cation dopes them, and they have no carriers. A learned potential cooled each from a melt, at 30 K/ps from 1,900 to 700 K, at no pressure. Its cations began mixed at random, and cells so small can't show whether they would separate. 1 more of this film's cells was dropped for beginning to crystallise. r²SCAN relaxed the cells to zero pressure, though a cube keeps a shear stress, mostly of 1 to 2 GPa, and aged them: it put a vacancy (neutral, and +2) or a proton at each O, or a hydride beside each metal atom, relaxed, undid that and relaxed again, and kept forms that were over 0.04 eV lower with no O–O or metal–metal bond. A wider search can still find lower ones. A sputtered or ALD film isn't made so, and its structure may differ.", "known_errors": "A random sample of defects was repeated, across some tens of amorphous oxides of In or Sn with various other cations. At the same structures, 55 r²SCAN barriers differed in VASP by 0.04 eV (root mean square; 5% of their mean). Against the RPA at the same structures, 227 barriers differed by 14% of their mean in r²SCAN, 8% in HSE06, 7% in DD-PBE0 and 18% in HISS (root mean squares). On average r²SCAN's were 7% lower, and HISS's 7% higher. The following tests are of the same methods in amorphous In–Ga–Zn oxides, and not in this film. At 34 sites r²SCAN's search was repeated with twice the effort and another seed. Of their 50 lowest barriers, 37 stayed within 0.05 eV. The rest moved by a median of 24%, and three several-fold, mostly as the defect began in another form. At the full cutoff and with opposite finite differences, 12 hops' r²SCAN prefactors moved by 0.08 of a decade (root mean square; 20%), but the harmonic approximation itself wasn't tested. Converged again in cells eight times as large, in r²SCAN at the lower cutoff, 61 barriers moved by 0.10 eV (root mean square; 12% of their mean), and most where the defect rearranges the film widely. Nine more had saddles whose filled level lay over r²SCAN's conduction edge or within 0.3 eV of it, and at least four of those ionised. Even with their electrons kept at the defect, the nine fell by 25% on average (17% in HSE06 at those structures), and two by over 75%. ", "lab_check": "Nothing that this method gives for defects in this film has been checked against measurements. Against six measured amorphous oxides with Sn or Mg, HSE06's gaps were on average 31% too narrow, and HISS's and DD-PBE0's 12 and 15% off (root mean squares). What follows is of the same method in oxides of In, Ga and Zn alone. We found no measurement of single hops in a film, or of H⁻'s, so only H⁺'s long-range diffusion was tested. For H⁺ in crystalline In₂O₃, HSE06's diffusivity at 450 °C was 6 times the measured one, within our bar of 30 times, but its activation energy was 44% (0.21 eV) too high, which misses our bar of 25%. In amorphous InGaZnO₄, HSE06's diffusivity (a geometric mean of eight cells) was off from four measured ones by a factor of 12 (from the logarithms' root mean square), within the bar of 30, being about 12 times too low at 100 °C and 19 times too high at 400. Its activation energy was 54% (0.44 eV) over the slope through those four, which misses the bar of 25%, and the other methods' were 46 to 68% over. The search was widened after the first comparison, in which HSE06 had a factor of 14 and 61%. The four are from one study, by way of a later paper's figure, of films rich in H whose ratio we took to be 1:1:1, and don't lie on one line: deuterium's slope up to 200 °C is 0.89 eV, and H's from 300 °C is 1.29. In crystalline ZnO, where we set no bar as measured slopes disagree, HSE06's diffusivity at 300 °C was about 85 times two measured ones, which traps may lower. Models of films' anneals and transistors' drift that were built on like calculations have missed their tests against measurements.", "cell": {"atoms": "In50 Ge10 O95", "side_Å": 12.7, "film's_density_g/cm³": 6.45}, "site": "cell 6, site 65, an O that was chosen at random, apart from its cell's others", "charges": [{"charge": "+1", "start": {"hydrogen_is": "a hydroxyl", "hydrogen": [{"nearest_O_Å": 0.978, "next_O_Å": 1.92, "between_those_O_Å": 2.85, "nearest_O's_metals": "In at 2.24 Å (6 O), In at 2.26 Å (6 O)", "Bader_charge_e": 0.58}]}, "search": "17 relaxations at neighbouring places, 35 NEBs and 40 saddles", "hops": [{"hop": "the proton moves to another O", "saddles_on_the_way": 2, "H_moves_Å": [1.03], "film's_change": {"furthest_move": "O by 1.11 Å", "move_over_0.5_Å": "4 O and 1 In", "bonds_broken": "5 In–O", "bonds_made": "6 In–O"}, "saddle": {"its_unstable_mode_moves_most": "H", "hydrogen": [{"nearest_O_Å": 1.213, "next_O_Å": 1.24, "between_those_O_Å": 2.44, "nearest_O's_metals": "In at 2.20 Å (6 O), In at 2.21 Å (6 O), In at 2.22 Å (5 O)", "Bader_charge_e": 0.62}], "atoms_within_3.5_Å_of_the_moving_H_xyz": "H 0.00 0.00 0.00; O -0.94 0.59 0.49; O 0.97 -0.67 -0.35; In 0.77 -1.95 1.25; O -0.15 1.25 -2.19; In -2.06 1.18 -1.33; In 1.18 -0.71 -2.41; In -0.19 2.17 1.82; O 1.92 1.72 1.61; O -2.41 -1.19 -1.55; In -2.61 0.17 1.89; O -1.68 -1.68 2.41; O -0.03 3.39 -0.09; O -0.59 -3.32 0.56", "imaginary_wavenumber_cm⁻¹": 834}, "end": {"hydrogen_is": "a hydroxyl", "hydrogen": [{"nearest_O_Å": 0.98, "next_O_Å": 2.0, "between_those_O_Å": 2.83, "nearest_O's_metals": "In at 2.12 Å (5 O), In at 2.13 Å (5 O)", "Bader_charge_e": 0.61}]}, "end_over_the_start_eV": {"r²SCAN": 0.32, "HSE06": 0.34, "DD-PBE0": 0.35, "HISS": 0.38, "HSE06, relaxed": 0.31}, "barrier_eV": {"r²SCAN": 0.49, "HSE06": 0.44, "DD-PBE0": 0.45, "HISS": 0.45, "HSE06, relaxed": 0.44}, "barrier's_range_across_methods": {"eV": 0.05, "percent_of_their_mean": 12}, "zero-point_change_eV": -0.11, "other_saddles_that_slow_it": [{"over_r²SCAN's_highest_eV": {"r²SCAN": -0.16, "HSE06": 0.02, "DD-PBE0": 0.02, "HISS": 0.14}, "imaginary_wavenumber_cm⁻¹": 77, "zero-point_change_eV": -0.05, "prefactor_THz": {"100 °C": 470.0, "250 °C": 400.0, "400 °C": 380.0}}], "rates": {"100 °C": {"prefactor_THz": 470.0, "log10_of_the_rate_per_second": {"r²SCAN": 8.0, "HSE06": 8.3, "DD-PBE0": 8.2, "HISS": 6.7, "HSE06, relaxed": 8.3}, "range_in_decades": 1.6, "H's_rate_over_D's": 4.3}, "250 °C": {"prefactor_THz": 160.0, "log10_of_the_rate_per_second": {"r²SCAN": 9.5, "HSE06": 9.7, "DD-PBE0": 9.7, "HISS": 8.9, "HSE06, relaxed": 9.8}, "range_in_decades": 0.9, "H's_rate_over_D's": 2.9}, "400 °C": {"prefactor_THz": 88.0, "log10_of_the_rate_per_second": {"r²SCAN": 10.3, "HSE06": 10.5, "DD-PBE0": 10.5, "HISS": 10.0, "HSE06, relaxed": 10.5}, "range_in_decades": 0.5, "H's_rate_over_D's": 2.3}}, "notes": ["Its rates, and H's over D's (in r²SCAN), count the other saddle given too, while the barrier and the prefactor beside them are those of r²SCAN's highest alone. A height over it is from single points at both saddles, as the search left them, with spin tested only at a narrow gap. Relaxed HSE06 takes HSE06's."]}, {"hop": "the proton moves to another O", "saddles_on_the_way": 1, "H_moves_Å": [1.18], "film's_change": {"furthest_move": "O by 0.65 Å", "move_over_0.5_Å": "2 O and 1 In", "bonds_broken": "4 In–O and 1 Ge–O", "bonds_made": "5 In–O"}, "saddle": {"its_unstable_mode_moves_most": "H", "hydrogen": [{"nearest_O_Å": 1.171, "next_O_Å": 1.34, "between_those_O_Å": 2.49, "nearest_O's_metals": "In at 2.08 Å (5 O), In at 2.37 Å (5 O), In at 2.48 Å (6 O)", "Bader_charge_e": 0.61}], "atoms_within_3.5_Å_of_the_moving_H_xyz": "H 0.00 0.00 0.00; O 0.02 0.51 -1.05; O -0.27 -0.41 1.25; In -2.05 0.72 -0.89; In 0.12 1.46 2.45; O 0.24 2.81 0.58; In 0.96 -2.28 1.62; In 1.55 2.32 -0.99; O 2.02 -2.21 -0.18; O -2.23 -1.75 -1.04; In 1.89 -1.69 -2.11; O 2.23 1.14 2.20; In -2.30 -0.57 2.36; O -3.45 -0.12 0.43", "imaginary_wavenumber_cm⁻¹": 924}, "end": {"hydrogen_is": "a hydroxyl", "hydrogen": [{"nearest_O_Å": 0.974, "next_O_Å": 2.29, "between_those_O_Å": 2.82, "nearest_O's_metals": "In at 2.14 Å (6 O), In at 2.28 Å (6 O), In at 2.36 Å (5 O)", "Bader_charge_e": 0.59}]}, "end_over_the_start_eV": {"r²SCAN": 0.45, "HSE06": 0.48, "DD-PBE0": 0.47, "HISS": 0.46}, "barrier_eV": {"r²SCAN": 0.61, "HSE06": 0.62, "DD-PBE0": 0.63, "HISS": 0.7, "HSE06, relaxed": 0.61}, "barrier's_range_across_methods": {"eV": 0.09, "percent_of_their_mean": 14}, "zero-point_change_eV": -0.12, "rates": {"100 °C": {"prefactor_THz": 260.0, "log10_of_the_rate_per_second": {"r²SCAN": 6.2, "HSE06": 6.0, "DD-PBE0": 5.9, "HISS": 5.0, "HSE06, relaxed": 6.1}, "range_in_decades": 1.2, "H's_rate_over_D's": 3.4}, "250 °C": {"prefactor_THz": 88.0, "log10_of_the_rate_per_second": {"r²SCAN": 8.1, "HSE06": 8.0, "DD-PBE0": 7.9, "HISS": 7.2, "HSE06, relaxed": 8.0}, "range_in_decades": 0.9, "H's_rate_over_D's": 2.6}, "400 °C": {"prefactor_THz": 50.0, "log10_of_the_rate_per_second": {"r²SCAN": 9.2, "HSE06": 9.1, "DD-PBE0": 9.0, "HISS": 8.5, "HSE06, relaxed": 9.1}, "range_in_decades": 0.7, "H's_rate_over_D's": 2.1}}, "notes": ["At the end, relaxing in HSE06 led to another structure, with a move of 0.6 Å, so that has no value."]}, {"hop": "the proton moves to another O", "saddles_on_the_way": 1, "H_moves_Å": [2.74], "film's_change": {"furthest_move": "O by 0.93 Å", "move_over_0.5_Å": "2 O", "bonds_broken": "1 In–O", "bonds_made": "3 In–O"}, "saddle": {"its_unstable_mode_moves_most": "H", "hydrogen": [{"nearest_O_Å": 1.173, "next_O_Å": 1.3, "between_those_O_Å": 2.43, "nearest_O's_metals": "Ge at 1.99 Å (5 O), In at 2.23 Å (6 O), In at 2.28 Å (6 O)", "Bader_charge_e": 0.59}], "atoms_within_3.5_Å_of_the_moving_H_xyz": "H 0.00 0.00 0.00; O -0.52 -0.72 0.77; O 0.24 1.10 -0.65; In -1.67 1.19 0.71; In 2.31 -1.13 -0.36; Ge -0.81 -2.47 -0.12; O 0.72 -2.44 -0.95; O 2.13 -0.81 1.63; In 0.48 -0.35 2.79; O -2.30 -1.71 -0.77; In 1.05 2.82 0.43; O -2.50 1.21 -1.51; O 1.33 1.72 2.29; O -1.16 -0.47 -2.93; In -0.69 1.77 -2.58; O -0.96 3.11 0.88; O -1.20 1.08 3.10", "imaginary_wavenumber_cm⁻¹": 958}, "end": {"hydrogen_is": "a hydroxyl", "hydrogen": [{"nearest_O_Å": 0.985, "next_O_Å": 1.86, "between_those_O_Å": 2.69, "nearest_O's_metals": "Ge at 2.10 Å (5 O), In at 2.28 Å (6 O), In at 2.29 Å (6 O)", "Bader_charge_e": 0.58}]}, "end_over_the_start_eV": {"r²SCAN": 0.68, "HSE06": 0.72, "DD-PBE0": 0.72, "HISS": 0.77}, "barrier_eV": {"r²SCAN": 0.84, "HSE06": 0.91, "DD-PBE0": 0.92, "HISS": 1.03, "HSE06, relaxed": 0.92}, "barrier's_range_across_methods": {"eV": 0.2, "percent_of_their_mean": 21}, "zero-point_change_eV": -0.14, "rates": {"100 °C": {"prefactor_THz": 720.0, "log10_of_the_rate_per_second": {"r²SCAN": 3.6, "HSE06": 2.6, "DD-PBE0": 2.4, "HISS": 0.9, "HSE06, relaxed": 2.4}, "range_in_decades": 2.7, "H's_rate_over_D's": 2.7}, "250 °C": {"prefactor_THz": 260.0, "log10_of_the_rate_per_second": {"r²SCAN": 6.4, "HSE06": 5.6, "DD-PBE0": 5.5, "HISS": 4.5, "HSE06, relaxed": 5.5}, "range_in_decades": 1.9, "H's_rate_over_D's": 2.3}, "400 °C": {"prefactor_THz": 150.0, "log10_of_the_rate_per_second": {"r²SCAN": 7.9, "HSE06": 7.4, "DD-PBE0": 7.3, "HISS": 6.5, "HSE06, relaxed": 7.3}, "range_in_decades": 1.5, "H's_rate_over_D's": 2.0}}, "notes": ["At the end, relaxing in HSE06 led to another structure, with a move of 0.7 Å, so that has no value."]}]}, {"charge": "−1", "start": {"hydrogen_is": "H on metal", "hydrogen": [{"nearest_O_Å": 2.453, "its_metals": "In at 1.88 Å (5 O), In at 1.95 Å (6 O)", "Bader_charge_e": -0.44}]}, "search": "41 relaxations at neighbouring places, 17 NEBs and 24 saddles", "ionising": "It can give electrons to the conduction band, as it becomes a hydroxyl. In r²SCAN the lowest such way found has its top 1.32 eV over the start. That is only an upper bound, and has no rate, since the band lies well over its true edge at this k-point.", "hops": [{"hop": "H moves among the metals", "saddles_on_the_way": 1, "H_moves_Å": [3.11], "film's_change": {"furthest_move": "O by 1.06 Å", "move_over_0.5_Å": "8 O and 2 In", "bonds_broken": "9 In–O", "bonds_made": "7 In–O"}, "saddle": {"its_unstable_mode_moves_most": "H", "hydrogen": [{"nearest_O_Å": 2.446, "its_metals": "In at 1.85 Å (4 O), In at 2.19 Å (5 O)", "Bader_charge_e": -0.4}], "atoms_within_3.5_Å_of_the_moving_H_xyz": "H 0.00 0.00 0.00; In 0.93 -0.74 1.42; In 1.28 0.28 -1.76; O 2.41 -0.37 -0.16; O -2.36 -0.14 -0.97; O -1.34 1.87 1.30; O 0.02 2.20 -1.55; O -0.45 -2.34 1.26; In -1.93 2.13 -0.70; O -0.20 0.04 -3.29; In -1.73 -1.23 -2.62", "imaginary_wavenumber_cm⁻¹": 70}, "end": {"hydrogen_is": "H on metal", "hydrogen": [{"nearest_O_Å": 2.43, "its_metals": "In at 1.77 Å (4 O)", "Bader_charge_e": -0.4}]}, "end_over_the_start_eV": {"r²SCAN": 0.2, "HSE06": -0.05, "DD-PBE0": -0.07, "HISS": -0.42, "HSE06, relaxed": -0.02}, "barrier_eV": {"r²SCAN": 0.56, "HSE06": 0.43, "DD-PBE0": 0.42, "HISS": 0.24}, "barrier's_range_across_methods": {"eV": 0.31, "percent_of_their_mean": 76}, "zero-point_change_eV": 0.01, "rates": {"100 °C": {"prefactor_THz": 0.37, "log10_of_the_rate_per_second": {"r²SCAN": 4.1, "HSE06": 5.7, "DD-PBE0": 5.9, "HISS": 8.3}, "range_in_decades": 4.2, "H's_rate_over_D's": 1.3}, "250 °C": {"prefactor_THz": 0.38, "log10_of_the_rate_per_second": {"r²SCAN": 6.2, "HSE06": 7.4, "DD-PBE0": 7.6, "HISS": 9.3}, "range_in_decades": 3.0, "H's_rate_over_D's": 1.2}, "400 °C": {"prefactor_THz": 0.39, "log10_of_the_rate_per_second": {"r²SCAN": 7.4, "HSE06": 8.4, "DD-PBE0": 8.5, "HISS": 9.8}, "range_in_decades": 2.3, "H's_rate_over_D's": 1.1}}, "notes": ["At the saddle, relaxing in HSE06 led to another structure, with a move of 0.7 Å, so that has no value."]}, {"hop": "H moves among the metals", "saddles_on_the_way": 3, "H_moves_Å": [3.95], "film's_change": {"furthest_move": "In by 1.22 Å", "move_over_0.5_Å": "4 In and 12 O", "bonds_broken": "13 In–O and 1 Ge–O", "bonds_made": "9 In–O"}, "saddle": {"its_unstable_mode_moves_most": "H", "hydrogen": [{"nearest_O_Å": 2.366, "its_metals": "In at 1.76 Å (4 O), In at 2.18 Å (6 O)", "Bader_charge_e": -0.4}], "atoms_within_3.5_Å_of_the_moving_H_xyz": "H 0.00 0.00 0.00; In 0.15 1.10 1.37; In 0.05 -2.04 -0.77; O -1.86 1.33 -0.60; O 1.68 -0.86 -1.50; O -0.75 -2.10 1.08; O 2.15 1.21 0.46; Ge -1.46 0.71 -2.17; O -1.43 -1.08 -2.11; O -1.71 0.30 2.31; In 1.90 1.50 -1.69; O 0.08 1.36 -2.73; Ge -2.19 -1.42 1.77; O 1.12 0.29 3.16; In 3.32 -0.73 -0.13", "imaginary_wavenumber_cm⁻¹": 40}, "end": {"hydrogen_is": "H on metal", "hydrogen": [{"nearest_O_Å": 2.259, "its_metals": "In at 1.74 Å (4 O), In at 2.27 Å (6 O)", "Bader_charge_e": -0.33}]}, "end_over_the_start_eV": {"r²SCAN": 0.53, "HSE06": 0.27, "DD-PBE0": 0.25, "HISS": -0.04, "HSE06, relaxed": 0.3}, "barrier_eV": {"r²SCAN": 1.0, "HSE06": 0.76, "DD-PBE0": 0.75, "HISS": 0.5, "HSE06, relaxed": 0.81}, "barrier's_range_across_methods": {"eV": 0.5, "percent_of_their_mean": 66}, "zero-point_change_eV": 0.09, "rates": {"100 °C": {"prefactor_THz": 0.015, "log10_of_the_rate_per_second": {"r²SCAN": -3.3, "HSE06": -0.1, "DD-PBE0": 0.1, "HISS": 3.4, "HSE06, relaxed": -0.7}, "range_in_decades": 6.8, "H's_rate_over_D's": 1.0}, "250 °C": {"prefactor_THz": 0.023, "log10_of_the_rate_per_second": {"r²SCAN": 0.7, "HSE06": 3.0, "DD-PBE0": 3.2, "HISS": 5.6, "HSE06, relaxed": 2.6}, "range_in_decades": 4.8, "H's_rate_over_D's": 1.0}, "400 °C": {"prefactor_THz": 0.028, "log10_of_the_rate_per_second": {"r²SCAN": 3.0, "HSE06": 4.7, "DD-PBE0": 4.9, "HISS": 6.7, "HSE06, relaxed": 4.4}, "range_in_decades": 3.8, "H's_rate_over_D's": 1.0}}}]}], "note_on_the_runs": "A run of rough relaxations has up to four, with the time of all and the steps of the longest.", "run_times": ["rough r²SCAN relaxations of a search, in our DFT code, 17 runs (156 atoms): 122 to 2,056 s each on 4 vCPUs (AMD EPYC, AMD EPYC 9755, Intel Xeon).", "rough r²SCAN bands, with their saddles and descents, in our DFT code, 52 runs (156 atoms): 214 to 5,921 s each on 4 vCPUs (AMD EPYC, AMD EPYC 9755, Intel Xeon).", "r²SCAN saddle search and single point, in our DFT code, 6 runs (156 atoms): 255 to 1,531 s each on 8 vCPUs (AMD EPYC 9755, Intel Xeon).", "single points in HSE06, DD-PBE0, HISS, with the search for lower states, in our DFT code, 10 runs (156 atoms): 36 to 69 s each on one H100.", "HSE06 saddle search and single point, in our DFT code, 5 runs (156 atoms): 28 to 47 s each on one H100.", "r²SCAN relaxation and single point, in our DFT code, 5 runs (156 atoms): 201 to 322 s each on 8 vCPUs (AMD EPYC 9755).", "HSE06 relaxation and single point, in our DFT code, 5 runs (156 atoms): 22 to 30 s each on one H100.", "the whole cell's rough r²SCAN force constants, by finite differences, in our DFT code, 9 runs (156 atoms): 153 to 214 s each on one H100.", "single points in r²SCAN, HSE06, DD-PBE0, HISS, with the search for lower states, in our DFT code, 4 runs (156 atoms): 45 to 59 s each on one H100."]}